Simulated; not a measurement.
{"property": "adsorption energy", "adsorbate": "CoCp2", "adsorbate_name": "bis(cyclopentadienyl)cobalt", "adsorbate_formula": "C10H10Co", "surface": "bare Ru(0001)", "series": ["Adsorption of compounds of Co on bare Ru(0001), changing the ligands", "Adsorption of the compounds MCp2 on bare Ru(0001), changing the central atom M", "Adsorption of CoCp2 on the close-packed faces of bare metals, changing the metal", "Adsorption of CoCp2 on the metals, nitrides and oxides that meet in selective deposition, changing the surface", "Adsorption of CoCp2 on Ru(0001), changing how the surface is ended"], "definition": "The energy of the slab with one adsorbate, less those of the relaxed clean slab and the free adsorbate, so that a negative one means binding. It has no zero-point, thermal or spin–orbit term.", "method": "Plane-wave PAW DFT, with a dipole correction and Gaussian smearing of 0.2 eV, extrapolated to none. r²SCAN+rVV10 relaxed the slabs at a cutoff of 570 eV with a shifted 2×2 mesh, and their energies are single points with a shifted 3×3 mesh. rev-vdW-DF2 and vdW-DF2 each relaxed the lowest structure and its references again, with no search of its own (so a looser form may be lower in it) and with the slab scaled to its own lattice, at 510 eV (570 for vdW-DF2). The free adsorbate is in a box, at Γ with 0.01 eV of smearing, relaxed from a conformer that the learned potential OrbMol chose. The DFT code's cutoffs are the middle of a smooth edge, and its single points have its search for lower electronic states. Its runs with the adsorbate are spin-polarised, with a free moment.", "slab": "The slab was cut from the bulk crystal, with 4 atomic layers. The lowest 2 are held at the bulk's places. Its cell has 64 Ru, and one adsorbate on one side, which is 0.99 per nm².", "search": "The learned potential PET-MAD with D3 and another learned potential proposed poses from 240 starts and 48 further moves. DFT took a few steps in 14 trials, and went on to relax 2. The search was for the whole molecule, and didn't look for its reactions, whose products may lie much lower. A further search with PET-MAD, from 80 more starts, let the molecule's ligands slip on its metal, and DFT's trials include its best whole poses. Starts were put in contact, so a barrier may lie between the gas and a structure here.", "known_errors": "Against 16 measured energies of NH₃ and small organic molecules on Cu, Ag, Au and Pt, r²SCAN+rVV10 failed our check. It missed them by 0.22 eV on average (31% of their mean), always binding too strongly, and changes between like cases by 0.22 eV (42%). The other methods' errors in the energies were 11% in rev-vdW-DF2, 34% in vdW-DF2 and 55% in RPBE (4 cases). None of those adsorbates had Co. Against the RPA on its own structures, on Cu, Ru, Mo and TiN, r²SCAN+rVV10 bound molecules more strongly by 0.42 eV on average (44%, in 38 cases), and atoms and radicals by 0.45 eV (12%, in 17). rev-vdW-DF2 did so by 21% and 13%. In 70 random cases, two searches that were at least as thorough as this one differed by over 0.05 eV in five (by up to 1.2 eV, or about 50%), and in a sixth only one of them found a minimum with the molecule whole. So a lower structure is missed in a few per cent or more. In 25 cases, 1.3 to 2 times the area moved the energy by 0.02 eV on average (1%), and 0.19 at most. On ten metallic faces two more held layers moved CO's and O's energies by 0.06 eV on average (2%), and by 0.13 at most.", "adsorption_energy_eV": {"r²SCAN+rVV10": -1.91, "rev-vdW-DF2": -1.71, "vdW-DF2": -0.98}, "agreement": "The 3 functionals agree on the sign. They span 0.93 eV, or 49% of r²SCAN+rVV10's value.", "log10_of_the_desorption_rate_per_s": {"about": "Only an estimate, which takes the binding energy for the barrier. Its prefactor of 1e16 per second is assumed, and could be off by two or three powers of ten. Each 0.1 eV of error in the energy is about another, and r²SCAN+rVV10 mostly binds too strongly, so the true rate is probably higher, and may lie outside the range. A reaction may come first.", "150 °C": {"r²SCAN+rVV10": -7, "range_over_the_functionals": [-7, 4]}, "300 °C": {"r²SCAN+rVV10": -1, "range_over_the_functionals": [-1, 7]}}, "in_r²SCAN+rVV10": {"geometry": {"about": "A bond here is a distance within 0.4 Å of the sum of two covalent radii, or 0.3 Å with H.", "binding": "4 of its C are each bonded to 1 Ru of the surface.", "bonds_to_the_surface": {"adsorbate C (which had bonds to 2 C, 1 H and 1 Co) to surface Ru": {"ang": [2.26, 2.27, 2.43, 2.45], "bond_index_ICOBI": [0.29, 0.29, 0.19, 0.18]}}, "height_of_its_lowest_C_over_the_outermost_Ru_ang": 2.25, "its_most_changed_bonds_free_and_adsorbed_ang": {"Co–C": [[2.054, 2.135], [2.065, 2.137], [2.054, 2.101], [2.123, 2.086]], "C–C": [[1.405, 1.451], [1.414, 1.458], [1.424, 1.458], [1.436, 1.467]]}, "largest_move_in_the_slab_but_for_H_ang": {"Ru": 0.07}, "shortest_distance_to_its_periodic_images_ang": 6.43}, "parts_of_the_energy_eV": {"straining_the_slab": 0.12, "straining_the_adsorbate": 0.49, "between_its_periodic_images_without_the_slab": 0.0, "joining_the_two_in_those_shapes": -2.52}, "rVV10's_term_within_the_whole_eV": -0.78, "bader_charges_e": {"net_on_the_adsorbate's_atoms": -0.06, "at_its_closest_bonds_before_and_after": {"adsorbate C (which had bonds to 2 C, 1 H and 1 Co)": [-0.13, -0.2], "surface Ru": [-0.06, 0.06]}}, "dipole_of_the_free_adsorbate_debye": 0.04, "work_function_clean_and_covered_eV": [5.15, 3.78], "d_band_centre_of_the_clean_site_from_the_fermi_level_eV": {"Ru": -1.59}, "moments_muB": {"free_adsorbate": 1.0, "clean_slab": 0.0, "slab_with_the_adsorbate": 1.62, "of_which_on_the_adsorbate_by_hirshfeld": 1.15, "largest_on_an_atom_of_the_slab": {"Ru": 0.1}}, "other_relaxed_structures": [{"binding": "No atom of it is within bonding distance of the surface, and it has no ordinary hydrogen bond.", "moment_muB": 0.24, "energy_from_the_same_zero_eV": -1.31}], "structure": {"about": "In Å, from the slab's nearest atom, with z along the outward normal.", "cell_ang": [[10.788, 0.0, 0.0], [-5.394, 9.343, 0.0], [0.0, 0.0, 27.0]], "adsorbate": ["Co 1.36 0.72 3.97", "C 1.40 -0.53 5.64", "C 0.21 0.25 5.67", "C 0.59 1.62 5.70", "C 2.02 1.68 5.70", "C 2.52 0.35 5.68", "H 1.45 -1.61 5.59", "H -0.80 -0.12 5.64", "H -0.08 2.47 5.70", "H 2.62 2.58 5.71", "H 3.56 0.06 5.65", "C 0.17 0.36 2.23", "C 0.62 1.75 2.30", "C 2.07 1.77 2.30", "C 2.55 0.39 2.23", "C 1.38 -0.47 2.23", "H -0.80 0.01 2.54", "H -0.02 2.59 2.53", "H 2.68 2.63 2.54", "H 3.54 0.07 2.54", "H 1.39 -1.54 2.40"], "nearest_atoms_of_the_slab": ["Ru 0.00 0.00 0.00", "Ru 2.73 0.00 0.00", "Ru 1.37 2.36 0.04", "Ru 1.36 -2.38 -0.03", "Ru -1.36 2.37 -0.04", "Ru 4.10 2.37 -0.04", "Ru -2.71 0.00 -0.03", "Ru 5.43 0.00 -0.03", "Ru 2.72 4.70 -0.03", "Ru 0.01 4.70 -0.03", "Ru -1.35 -2.35 -0.03", "Ru 4.08 -2.35 -0.03"]}}, "as_the_other_functionals_relaxed_it": {"rev-vdW-DF2": {"lattice_longer_by_percent": 0.5, "binding": "5 of its C are each bonded to 1 Ru of the surface.", "bond_from_its_C_to_Ru_ang": 2.33}, "vdW-DF2": {"lattice_longer_by_percent": 3.6, "binding": "No atom of it is within bonding distance of the surface, and it has no ordinary hydrogen bond.", "distance_from_its_C_to_Ru_ang": 3.29}}, "orbital_levels_from_the_vacuum_eV": {"about": "An empty level within 1.2 eV of the vacuum is left out.", "r²SCAN+rVV10": {"free_adsorbate": {"highest_filled": -3.04, "lowest_empty": -2.17}}}, "runs_below": "They are those on the slab with its adsorbate, and any that ran out of memory. The references' had like inputs, and are left out with their warnings. The first steps were stopped after six on purpose, which the DFT code can call a failure.", "run_times": ["relaxations with a learned potential, and not DFT (85 atoms): 28 s on one shared H100.", "search for poses with the learned potential PET-MAD-S 1.6.0 and D3, 2 runs (85 atoms): 859 to 1,021 s each on 16 vCPUs (AMD EPYC).", "r²SCAN+rVV10 first steps from several poses in the DFT code, 4 runs (85 atoms): 1,364 to 4,793 s each on 8 vCPUs (AMD EPYC, Intel Xeon).", "r²SCAN+rVV10 relaxation, 2 runs (85 atoms): 1,051 to 2,877 s each on 8 vCPUs (AMD EPYC).", "r²SCAN+rVV10 single point, 2 runs (85 atoms): 790 to 1,297 s each on 16 vCPUs (AMD EPYC).", "rev-vdW-DF2 relaxation (85 atoms): 1,113 s on 8 vCPUs (AMD EPYC).", "rev-vdW-DF2 single point (85 atoms): 267 s on 16 vCPUs (AMD EPYC).", "vdW-DF2 relaxation (85 atoms): 1,162 s on 8 vCPUs (AMD EPYC).", "vdW-DF2 single point (85 atoms): 286 s on 16 vCPUs (AMD EPYC)."]}